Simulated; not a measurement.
{"formula": "Mn5Ru", "space_group": "C2/m", "property": "plasma frequency and Fermi velocity", "method": {"name": "r²SCAN", "program": "The DFT code and BoltzTraP2 26.3.1", "known_error": "In our tests on 28 metals, its plasma frequencies missed the measured ones by 13% in the median and were mostly too high, most of all in the magnets Fe and FeSn, at 1.7 and 2.6 times the measured."}, "notes": ["BoltzTraP2 interpolated the bands from 889 irreducible k-points. The sums over the Fermi surface are at 300 K, without spin–orbit coupling. The plasma frequency is Drude's, unscreened. All electrons are taken to have one mean free path λ, which isn't calculated. Correlations that make electrons heavier are left out.", "These are the figures of the magnetic order that is given, and can change much with that order.", "The remaining notes are on the crystal's structure and ground state.", "r²SCAN can give a metal moments that are too large, or that the real one lacks, and can choose the wrong order.", "r²SCAN's large moments on Mn made several metals' volumes over 5% too large in our tests."], "caution": "The crystal's structure or ground state is in some doubt; see the notes after the results.", "values": {"plasma_frequency_eV": 3.32, "rms_fermi_velocity_1e5_m_per_s": 3.1, "resistivity_times_mean_free_path_1e-16_ohm_m2": 14.6, "lowest_plasma_frequency_eV": 2.74, "highest_plasma_frequency_eV": 3.9, "resistivity_times_mean_free_path_along_best_axis_1e-16_ohm_m2": 11.0, "resistivity_times_mean_free_path_along_worst_axis_1e-16_ohm_m2": 19.1}, "structure": {"cell": {"a": 8.964, "b": 3.488, "c": 5.706, "beta": 108.51}, "sites": [["Mn", "2a", 0, 0, 0], ["Mn", "4i", 0.3273, 0, 0.6623], ["Mn", "4i", 0.3374, 0, 0.1696], ["Ru", "2c", 0, 0, 0.5]], "relaxed_in": "r²SCAN", "starting_structure": "a calculated one from the Alexandria database"}, "ground_state": {"method": "r²SCAN", "program": "dft", "energy_above_hull_meV_per_atom": 6, "magnetic_order": "antiferromagnetic"}, "notes_on_the_results": {"notes": ["The plasma frequency is 3.90 eV along b, 3.23 along c and 2.74 normal to the bc plane, with a root mean square of 3.32. On their own k-mesh, these sums have 0.62 states per eV and atom at the Fermi level.", "The resistivity times λ is 11.0 × 10⁻¹⁶ Ω m² along b, 15.9 along c and 19.1 normal to the bc plane, with a harmonic mean of 14.6.", "The remaining notes are on the crystal's structure and ground state.", "The crystal's relaxation moved far from the starting structure.", "The crystal's relaxation began in space group Cm with 6 atoms in the primitive cell, and ended within 0.03 Å of the higher symmetry of space group C2/m."]}, "run_times": {"this_property": ["r²SCAN single point with band energies, 6 runs (12 atoms, 480 k-points, spin-polarised): from 24 s (bands at 126 k-points) to 88 s (bands at 444 k-points) on 16 vCPUs, summing to 5.3 min.", "BoltzTraP2, band interpolation and Boltzmann transport, 3 runs (12 atoms, 18 bands): from 4 s (126 irreducible k-points) to 6 s (889 irreducible k-points) on 4 vCPUs (AMD EPYC), summing to 14 s.", "Together these used 85 vCPU-minutes."]}}